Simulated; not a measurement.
{"formula": "K2Sc2HfSe6", "space_group": "C2/m", "property": "refractive index and optical absorption", "method": {"name": "r²SCAN+rVV10 by independent particles, moved to HSE06's gap, without excitons, local fields, phonons or spin–orbit coupling", "program": "dft", "known_error": "In our tests on 54 crystals with direct gaps over 1.2 eV, it missed the refractive index measured below the gap by 3% on average, while Abbe numbers were about a quarter too high, and absorption near the edge was often only half the measured."}, "notes": ["The onsets share the error of HSE06's gap. In our tests on 150 semiconductors to which it gave 1 to 4 eV, HSE06 missed the measured gap by 0.3 eV on average, and was up to about 1 eV too narrow in ionic ones.", "The remaining notes are on the crystal's structure and ground state.", "The gap in r²SCAN+rVV10 is typically 20 to 30% too narrow, by our tests.", "With spin–orbit coupling a gap in r²SCAN+rVV10 is usually too narrow, so it needn't be nearer the real one than the gap without."], "caution": "Some of these results are doubtful; see the notes after them.", "values": {"refractive_index_at_long_wavelengths": 2.46, "electronic_permittivity": 6.05, "refractive_index_at_589_nm": 2.71, "refractive_index_at_589_nm_by_polarisation": {"perpendicular to the ab plane": 2.42, "along a": 2.85, "along b": 2.85}, "birefringence_at_long_wavelengths": 0.266, "birefringence_at_589_nm": 0.428, "abbe_number": null, "onset_of_direct_absorption_at_1_per_μm_eV": 2.83, "onset_above_band_gap_eV": 0.84, "onset_of_direct_absorption_at_10_per_μm_eV": 2.91, "direct_absorption_at_589_nm_per_μm": 0, "efficiency_of_an_ideal_solar_cell_0.5_μm_thick_by_direct_absorption_percent": 4.3}, "structure": {"cell": {"a": 6.722, "b": 11.627, "c": 8.03, "beta": 106.42}, "sites": [["K", "4g", 0, 0.1678, 0], ["Sc", "4h", 0, 0.3328, 0.5], ["Hf", "2c", 0, 0, 0.5], ["Se", "4i", 0.2645, 0, 0.3044], ["Se", "8j", 0.232, 0.1636, 0.6965]], "relaxed_in": "r²SCAN+rVV10", "starting_structure": "a calculated one from the Alexandria database"}, "ground_state": {"method": "r²SCAN+rVV10", "program": "dft", "energy_above_hull_meV_per_atom": 0, "magnetic_order": "none"}, "notes_on_the_results": {"notes": ["Every transition is moved up by 0.65 eV, which makes the least direct gap 2.83 eV, as in HSE06. The band gap in HSE06 is 1.99 eV, and without phonons nothing is absorbed between the two.", "The transition across r²SCAN+rVV10's least direct gap, at Γ, is allowed: its Kane energy 2|p|²/m is 2.40 eV, as a mean over polarisations. Several states lie at each end, and the Kane energy is summed over those at one end.", "Some polarisation reaches 1 per μm at 2.83 eV, and at 3.17 eV all of them do, a spread of 0.34 eV. The first polarisation lies along b and the last perpendicular to the ab plane, 90° apart.", "Up to 10 eV, the mean ε₂, smoothed by 0.1 eV, has peaks of 11 at 3.5 eV, 8.1 at 5.4 eV, 5.8 at 8.1 eV and 5.2 at 9.1 eV.", "The mean index rises by 0.2911 from 656 to 486 nm, for an Abbe number of 5.9, which doesn't count, since with phonons the crystal would absorb some of that light across its indirect gap.", "Sunlight (AM1.5G) offers 14.8 mA/cm² above the band gap of 1.99 eV, of which a film 500 nm thick on a mirror, with no reflection at its front, absorbs 2.8 by direct transitions. With only the radiative loss of a perfect absorber with that gap, a film's efficiency would be 4.3%. With so indirect a gap a real film also absorbs with a phonon's help, as silicon does, and could be far more efficient.", "Spin–orbit coupling, which is left out, narrows the least direct gap by 0.20 eV, and may move the onsets by as much."]}, "run_times": {"this_property": ["HSE06 single point with band energies (11 atoms, 48 k-points, bands at 5 k-points): 30 s on 16 vCPUs (AMD EPYC).", "r²SCAN+rVV10 single point with independent-particle optics (11 atoms, 63 k-points, 151 bands, k·p interpolation between the k-points): 99 s on 4 vCPUs (AMD EPYC).", "r²SCAN+rVV10 single point with independent-particle optics (11 atoms, 63 k-points, 1 k-point for the optics, 36 empty bands): 49 s on 4 vCPUs (AMD EPYC).", "Together these used 18 vCPU-minutes."]}}